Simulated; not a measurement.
{"material": "amorphous SiO₂/largely crystalline HfO₂ with an oxide layer of Tl, at 3.6×10¹⁴ cations/cm²", "family": "thinner and thicker dipole layers between amorphous silica and largely crystalline hafnia", "design": {"dopant": "Tl", "codopant": null, "share": 50, "cations": 4}, "added_cations_1e14_per_cm2": {"Tl": 3.63}, "method": "Learned potentials made this structure. NEP89 quenched the two films, and PET-MAD relaxed them, and then, with every mass set to 25 u, melted the middle of the stack at 5000 K, held it at 3200 K for 4.5 ps, cooled it to 1400 K in 9 ps and then to 100 K, and relaxed it. r²SCAN at 500 eV (PAW, Γ point, dipole correction) then relaxed it for up to 12 steps, towards 0.12 eV/Å. Atoms tagged 0 stayed where the potentials put them, and those tagged 2 moved as one body. The undoped stacks' and crystalline oxides' values were calculated beforehand in the DFT code, with the same PAW files. A threshold shift is the vacuum step of a blank, which is the same stack with a layer of HfO₂, less this stack's. The blank's layer has as many cations as this one. What HSE06 adds to the blank is taken from a blank with eight. No cell was tested for whether bonds still join the silica to the hafnia.", "check_against_measurements": "At this dose the method failed its check. With La, Al and Y, mean shifts from the blank were 0.165 V off, where predicting no shift gives 0.166, though the three came out in the measured order. From the stack with no layer, which wasn't the check's zero, they were 0.05 V off. The measured values were interpolated or scaled from other doses, and the other elements and quantities are unchecked at this one. No measured shift was compared for Tl.", "limits": "There is no silicon channel, gate metal or fixed charge, and the layer was put at the interface by hand. The potentials have no explicit long-range electrostatics. PET-MAD's energies favour large dipoles more than r²SCAN's do, so it probably exaggerates differences between layers. The slab's free faces can set its gap. The melt's height is fixed by an assumed volume for each oxide, which the added thickness mostly repeats.", "note": "This is one small glass. Its step scatters from glass to glass by 0.6 to 1.2 V, depending on the layer, so only the mean of many is a prediction. A state's shares are as the DFT code divides it among the atoms, and another division would give other shares.", "zero_of_the_shifts": "The blank only adds HfO₂ to HfO₂, which should shift nothing, yet its vacuum step lies 0.21 ± 0.05 V from that of the stack with no layer, for an unknown cause. So the zero of these shifts is unsure by about that much, and those from the blank were mostly more negative than the measured ones.", "threshold_shift_of_all_cells_V": {"mean": -0.675, "standard_error": 0.078, "cells": 127, "mean_from_the_stack_with_no_layer": -0.463}, "r2SCAN": {"vacuum_step_hafnia_less_silica_eV": -0.248, "slab_gap_eV": 3.541, "highest_filled_state_shares": {"O": 0.54, "Si": 0.01, "Hf": 0.05, "Tl": 0.41}, "lowest_empty_state_shares": {"O": 0.39, "Si": 0.0, "Hf": 0.19, "Tl": 0.42}, "threshold_shift_V": -0.415, "largest_force_left_eV_per_angstrom": 0.076, "dopants": {"Tl": {"effective_coordination_number": 4.57, "oxygen_bond_angstrom": 2.726, "share_of_its_oxygens_on_Si": 0.24, "share_of_its_oxygens_on_Hf": 0.9}}, "Si_O_Si_bridges": 45, "oxygens_on_one_Si": 6, "O_O_bonds": 0}, "structure_from_the_learned_potentials": {"cell_angstrom": [10.5, 10.5, 28.0], "elements": "O O O O O O O O O Si O O Si Si O Si Si Si O O O O O O O Si O O O O O Si O O O O O O O O O O Si Si Si O Si O O O Si O O O Si Si O O Si Si Si O Si O Si Si O O Si O Si Si O Hf O O Hf Hf Hf O O Hf Hf O O O O Hf O O O O Hf Hf Hf Hf Hf O O O O Hf Hf O O O Hf O Hf O O O Hf Hf O O Hf O O Hf O Hf O O O Hf Hf O O O O O O Hf O O O O O O O O O O Tl O O Tl Tl Tl", "tags": "011011101101010001010010001001110010000111001101111111010001000001001111211122121221111211221111112221122222122211212222221212211111221222121111111111", "positions_angstrom": [[2.528, 2.356, 7.884], [2.849, 8.041, 11.134], [9.826, 0.535, 10.799], [9.384, 2.866, 5.612], [2.765, 2.868, 12.256], [1.428, 3.764, 14.496], [9.016, 8.601, 10.52], [5.701, 1.542, 8.27], [4.115, 2.195, 10.192], [1.637, 7.798, 10.067], [9.777, 0.232, 5.881], [0.679, 6.687, 10.81], [1.121, 2.605, 8.658], [9.903, 0.848, 12.413], [4.651, 5.591, 5.342], [5.046, 5.304, 8.496], [5.757, 1.38, 6.657], [9.931, 9.736, 9.87], [10.267, 6.33, 7.697], [8.4, 1.298, 12.736], [6.161, 8.542, 7.999], [0.676, 4.146, 8.502], [6.417, 9.249, 14.803], [8.3, 8.687, 6.33], [2.06, 7.514, 8.482], [2.782, 2.344, 6.266], [2.95, 0.247, 11.405], [6.246, 7.569, 5.556], [6.214, 5.723, 7.464], [6.679, 7.514, 10.46], [0.953, 9.245, 9.958], [9.835, 5.89, 11.315], [2.756, 3.814, 5.578], [6.211, 10.37, 6.182], [6.642, 2.096, 10.812], [10.495, 1.789, 7.817], [9.468, 9.701, 8.336], [2.093, 6.323, 6.173], [4.251, 1.66, 6.044], [4.781, 9.293, 10.061], [1.46, 2.096, 10.138], [4.66, 9.184, 12.726], [6.706, 8.83, 6.502], [8.045, 3.649, 6.198], [3.794, 9.363, 11.363], [7.044, 3.452, 13.122], [3.29, 5.213, 6.16], [7.276, 9.176, 12.395], [0.317, 2.163, 12.636], [4.68, 6.671, 9.296], [2.81, 1.818, 11.0], [5.632, 4.064, 9.353], [5.958, 0.909, 13.129], [8.594, 6.752, 12.086], [1.117, 7.121, 7.211], [7.003, 1.987, 12.415], [1.428, 1.684, 5.617], [7.371, 4.934, 5.37], [9.78, 4.975, 8.463], [1.647, 2.602, 13.438], [6.162, 5.963, 5.859], [6.855, 2.518, 6.221], [9.676, 9.382, 6.765], [8.59, 4.231, 7.638], [10.389, 1.69, 6.185], [5.573, 8.034, 9.404], [3.717, 4.89, 7.69], [0.492, 8.458, 6.52], [6.078, 9.765, 13.323], [9.214, 5.267, 9.946], [5.58, 2.451, 9.622], [7.839, 8.051, 11.422], [3.472, 9.112, 22.658], [5.416, 6.455, 15.547], [9.919, 4.839, 12.516], [10.254, 5.666, 18.865], [1.723, 2.711, 22.228], [1.723, 7.96, 22.226], [0.24, 3.668, 16.206], [6.974, 6.671, 22.594], [5.13, 10.462, 16.894], [3.472, 5.296, 21.128], [5.223, 7.959, 22.226], [10.437, 10.218, 13.434], [8.291, 0.107, 16.862], [3.928, 2.559, 18.28], [7.002, 5.164, 18.941], [10.476, 0.046, 21.127], [2.227, 7.77, 18.012], [7.783, 7.352, 17.076], [10.47, 3.862, 22.652], [5.221, 9.426, 20.838], [1.876, 1.621, 18.511], [5.238, 1.017, 18.57], [5.238, 4.169, 18.426], [3.281, 9.171, 17.116], [8.244, 4.964, 13.739], [0.033, 1.716, 15.835], [10.474, 6.672, 22.594], [3.474, 1.422, 22.6], [1.723, 4.176, 20.836], [8.556, 1.498, 18.307], [6.848, 9.218, 16.756], [8.725, 9.43, 20.834], [1.725, 1.449, 20.646], [8.726, 6.701, 20.64], [8.723, 2.709, 22.221], [10.474, 9.114, 22.652], [1.055, 0.149, 15.122], [6.97, 3.86, 22.647], [5.219, 1.447, 20.64], [6.974, 1.42, 22.591], [8.55, 5.457, 17.758], [1.735, 5.874, 18.284], [5.223, 6.698, 20.643], [7.003, 0.013, 19.0], [5.221, 2.71, 22.221], [8.722, 4.179, 20.833], [8.728, 1.45, 20.638], [10.472, 5.295, 21.126], [1.725, 6.698, 20.643], [6.973, 0.044, 21.125], [10.459, 0.801, 18.87], [3.473, 3.863, 22.654], [6.821, 6.21, 14.143], [6.972, 5.296, 21.126], [3.473, 0.045, 21.132], [1.078, 5.602, 16.477], [4.984, 7.968, 16.815], [3.896, 6.183, 14.475], [3.542, 5.209, 18.956], [3.427, 0.037, 19.019], [1.726, 9.424, 20.834], [8.724, 7.962, 22.222], [9.075, 3.395, 17.668], [3.472, 6.671, 22.598], [10.473, 1.421, 22.598], [5.22, 4.177, 20.832], [2.223, 8.997, 15.439], [6.973, 9.112, 22.651], [8.991, 4.84, 15.577], [1.384, 3.418, 17.858], [6.582, 2.518, 18.292], [2.136, 0.466, 16.93], [4.512, 2.359, 15.247], [5.485, 4.792, 16.598], [2.311, 1.29, 14.17], [1.513, 6.765, 14.302], [4.394, 5.446, 12.284], [10.022, 8.597, 18.367]]}, "structure_after_r2SCAN": {"cell_angstrom": [10.5, 10.5, 28.0], "elements": "O O O O O O O O O Si O O Si Si O Si Si Si O O O O O O O Si O O O O O Si O O O O O O O O O O Si Si Si O Si O O O Si O O O Si Si O O Si Si Si O Si O Si Si O O Si O Si Si O Hf O O Hf Hf Hf O O Hf Hf O O O O Hf O O O O Hf Hf Hf Hf Hf O O O O Hf Hf O O O Hf O Hf O O O Hf Hf O O Hf O O Hf O Hf O O O Hf Hf O O O O O O Hf O O O O O O O O O O Tl O O Tl Tl Tl", "tags": "011011101101010001010010001001110010000111001101111111010001000001001111211122121221111211221111112221122222122211212222221212211111221222121111111111", "positions_angstrom": [[2.528, 2.356, 7.884], [2.792, 8.025, 11.117], [9.725, 0.603, 10.691], [9.384, 2.866, 5.612], [2.746, 2.861, 12.278], [1.26, 3.814, 14.42], [8.938, 8.642, 10.539], [5.701, 1.542, 8.27], [4.066, 2.191, 10.178], [1.58, 7.773, 10.065], [9.777, 0.232, 5.881], [0.622, 6.644, 10.786], [1.121, 2.605, 8.658], [9.815, 0.888, 12.304], [4.651, 5.591, 5.342], [5.046, 5.304, 8.496], [5.757, 1.38, 6.657], [9.876, 9.742, 9.874], [10.267, 6.33, 7.697], [8.363, 1.429, 12.687], [6.161, 8.542, 7.999], [0.676, 4.146, 8.502], [6.064, 9.1, 14.818], [8.3, 8.687, 6.33], [2.06, 7.514, 8.482], [2.782, 2.344, 6.266], [2.889, 0.244, 11.403], [6.246, 7.569, 5.556], [6.214, 5.723, 7.464], [6.595, 7.615, 10.511], [0.883, 9.214, 9.987], [9.765, 5.858, 11.3], [2.756, 3.814, 5.578], [6.211, 10.37, 6.182], [6.576, 2.026, 10.788], [10.495, 1.789, 7.817], [9.468, 9.701, 8.336], [2.093, 6.323, 6.173], [4.251, 1.66, 6.044], [4.657, 9.313, 9.958], [1.44, 2.101, 10.134], [4.629, 9.137, 12.609], [6.706, 8.83, 6.502], [8.045, 3.649, 6.198], [3.722, 9.36, 11.298], [6.8, 3.436, 13.061], [3.29, 5.213, 6.16], [7.28, 9.152, 12.527], [0.336, 2.106, 12.544], [4.678, 6.673, 9.282], [2.775, 1.823, 11.017], [5.614, 4.052, 9.345], [5.927, 0.841, 13.135], [8.533, 6.748, 12.059], [1.117, 7.121, 7.211], [6.901, 1.961, 12.393], [1.428, 1.684, 5.617], [7.371, 4.934, 5.37], [9.78, 4.975, 8.463], [1.582, 2.62, 13.432], [6.162, 5.963, 5.859], [6.855, 2.518, 6.221], [9.676, 9.382, 6.765], [8.59, 4.231, 7.638], [10.389, 1.69, 6.185], [5.525, 8.062, 9.393], [3.717, 4.89, 7.69], [0.492, 8.458, 6.52], [5.976, 9.696, 13.337], [9.152, 5.281, 9.91], [5.531, 2.442, 9.616], [7.787, 8.085, 11.466], [2.885, 9.053, 22.454], [5.235, 6.614, 15.45], [9.736, 4.746, 12.446], [9.698, 5.625, 18.639], [1.136, 2.652, 22.024], [1.136, 7.901, 22.021], [-0.152, 3.668, 15.993], [6.388, 6.612, 22.39], [4.613, 10.481, 16.682], [2.885, 5.237, 20.923], [4.636, 7.9, 22.022], [10.276, 10.155, 13.227], [7.783, 0.18, 16.687], [3.386, 2.55, 17.945], [6.457, 5.113, 18.778], [9.89, -0.012, 20.923], [1.714, 7.74, 17.817], [7.221, 7.274, 16.873], [9.884, 3.803, 22.447], [4.635, 9.368, 20.634], [1.279, 1.529, 18.334], [4.65, 1.042, 18.364], [4.702, 4.187, 18.194], [2.853, 9.109, 16.973], [7.976, 5.006, 13.571], [-0.255, 1.757, 15.471], [9.887, 6.613, 22.39], [2.887, 1.363, 22.396], [1.137, 4.117, 20.632], [7.996, 1.528, 18.14], [6.368, 9.241, 16.844], [8.138, 9.372, 20.63], [1.138, 1.39, 20.442], [8.139, 6.642, 20.436], [8.136, 2.65, 22.017], [9.887, 9.055, 22.448], [0.839, 0.151, 14.905], [6.383, 3.801, 22.443], [4.633, 1.388, 20.436], [6.387, 1.362, 22.387], [8.003, 5.4, 17.584], [1.202, 5.858, 18.138], [4.636, 6.64, 20.438], [6.383, -0.105, 18.758], [4.634, 2.651, 22.017], [8.135, 4.12, 20.629], [8.142, 1.392, 20.434], [9.886, 5.236, 20.922], [1.139, 6.639, 20.438], [6.386, -0.015, 20.921], [9.871, 0.743, 18.706], [2.886, 3.804, 22.449], [6.512, 6.22, 13.898], [6.385, 5.237, 20.922], [2.886, -0.014, 20.927], [0.712, 5.568, 16.304], [4.574, 7.96, 16.844], [3.686, 6.381, 14.395], [2.998, 5.161, 18.752], [2.882, 0.027, 18.813], [1.139, 9.365, 20.63], [8.137, 7.903, 22.018], [8.542, 3.342, 17.419], [2.886, 6.612, 22.394], [9.886, 1.362, 22.393], [4.634, 4.118, 20.627], [2.04, 9.016, 15.187], [6.387, 9.053, 22.447], [8.632, 4.876, 15.41], [0.8, 3.327, 17.721], [6.043, 2.504, 18.163], [1.344, 0.16, 16.899], [4.54, 2.378, 15.073], [5.17, 4.878, 16.426], [2.231, 1.338, 14.229], [1.296, 6.733, 14.153], [4.33, 5.53, 12.291], [9.727, 8.729, 17.836]]}, "run_times": ["melt and quench of 2 cells with the learned potential PET-MAD, 64 runs (150 atoms): 1,851 to 4,333 s each on 4 vCPUs (AMD EPYC, Intel Xeon).", "r²SCAN relaxation, 127 runs (150 atoms): 107 to 1,980 s each on 16 vCPUs (AMD EPYC, Intel Xeon).", "HSE06 single point, 4 runs (150 atoms): 478 to 861 s each on 16 vCPUs (AMD EPYC, Intel Xeon)."]}